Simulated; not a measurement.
{"formula": "CdP4", "space_group": "P2_1/c", "property": "Seebeck coefficient against doping and temperature", "of": {"carriers": "electrons"}, "method": {"name": "Boltzmann equation at a constant relaxation time, on r²SCAN's bands with spin–orbit coupling", "program": "The DFT code and BoltzTraP2 26.3.1", "known_error": "In our tests on 18 doped crystals with gaps under 1 eV in r²SCAN, it missed 76 measured coefficients by 24 μV/K in the median, and nine in ten by under 100."}, "notes": ["BoltzTraP2 interpolated the bands from 451 k-points that symmetry leaves distinct, and misses further points near the edges by about 1 meV.", "The undoped values hang on the gap, and the coefficient above all on the assumption that electrons and holes have the same relaxation time. At 300 and 600 K they hold only for a perfect crystal, since a real one's defects can outnumber so few carriers. At 300 K the coefficient can be tens of μV/K off, since the sums count no state over 18 kT from the Fermi level.", "Each mass is that of one parabolic band with as many electrons and the same conductivity or Seebeck coefficient. Those are of the electrons alone, and count the undoped crystal's own among them.", "The values without an axis are for grains of all orientations side by side. In so low a symmetry the axes are the conductivity's principal ones, which are found anew at each doping and temperature.", "While one sign of carrier conducts, the coefficient depends on how the relaxation time changes with energy, and not on its length. The second set of values has scattering in proportion to the density of states, which in doped crystals missed measurements by more, nearly always falling short, and sometimes had the wrong sign.", "Doping only moves the Fermi level in the static crystal's bands, which is crude at 10²¹ per cm³. Phonon drag and polarons are left out, and whether the crystal can be so doped or so heated isn't calculated."], "caution": "Some of these results are doubtful; see the notes after them.", "values": {"net_doping_per_cm3": [1e+18, 1e+19, 1e+20, 1e+21], "seebeck_coefficient_microvolt_per_K": {"300 K": [-482, -289, -129, -34], "600 K": [-568, -395, -210, -69], "900 K": [-20, -407, -262, -105]}, "seebeck_coefficient_with_scattering_by_density_of_states_microvolt_per_K": {"300 K": [-413, -221, -67, -21], "600 K": [-429, -322, -147, -37], "900 K": [217, -264, -199, -53]}, "seebeck_coefficient_by_axis_microvolt_per_K": {"best conducting": {"300 K": [-490, -296, -137, -30], "600 K": [-594, -403, -216, -60], "900 K": [234, -440, -262, -89]}, "second": {"300 K": [-467, -288, -121, -40], "600 K": [-518, -382, -195, -87], "900 K": [-306, -320, -272, -132]}, "third": {"300 K": [-482, -273, -117, -42], "600 K": [-557, -386, -206, -78], "900 K": [-17, -411, -252, -117]}}, "conductivity_over_relaxation_time_1e18_per_ohm_m_s": {"300 K": [0.051, 0.5, 4.6, 36], "600 K": [0.046, 0.44, 4.2, 35], "900 K": [0.17, 0.43, 4.0, 34]}, "conductivity_over_relaxation_time_by_axis_1e18_per_ohm_m_s": {"best conducting": {"300 K": [0.079, 0.79, 7.6, 66], "600 K": [0.075, 0.74, 7.3, 63], "900 K": [0.21, 0.72, 6.9, 58]}, "second": {"300 K": [0.037, 0.36, 3.3, 22], "600 K": [0.032, 0.3, 2.8, 23], "900 K": [0.19, 0.3, 2.5, 24]}, "third": {"300 K": [0.037, 0.36, 2.9, 19], "600 K": [0.03, 0.29, 2.6, 20], "900 K": [0.11, 0.28, 2.5, 20]}}, "undoped_seebeck_coefficient_microvolt_per_K": {"300 K": 367, "600 K": 186, "900 K": 135}, "undoped_seebeck_coefficient_with_scattering_by_density_of_states_microvolt_per_K": {"300 K": 894, "600 K": 452, "900 K": 282}, "undoped_seebeck_coefficient_by_axis_microvolt_per_K": {"best conducting": {"300 K": 761, "600 K": 465, "900 K": 365}, "second": {"300 K": 462, "600 K": -332, "900 K": -223}, "third": {"300 K": -510, "600 K": 214, "900 K": 135}}, "undoped_conductivity_over_relaxation_time_1e18_per_ohm_m_s": {"300 K": 1e-05, "600 K": 0.012, "900 K": 0.17}, "undoped_conductivity_over_relaxation_time_by_axis_1e18_per_ohm_m_s": {"best conducting": {"300 K": 1.4e-05, "600 K": 0.017, "900 K": 0.25}, "second": {"300 K": 8.4e-06, "600 K": 0.0097, "900 K": 0.16}, "third": {"300 K": 7.4e-06, "600 K": 0.0083, "900 K": 0.11}}, "undoped_carriers_of_each_sign_per_cm3": {"300 K": 64000000000000.0, "600 K": 9e+16, "900 K": 1.6e+18}, "fermi_level_above_the_conduction_band_bottom_eV": {"300 K": [-0.08, -0.02, 0.07, 0.3], "600 K": [-0.22, -0.1, 0.04, 0.29], "900 K": [-0.33, -0.21, -0.02, 0.27]}, "conductivity_mass_in_electron_masses": {"300 K": [0.55, 0.56, 0.61, 0.79], "600 K": [0.63, 0.64, 0.66, 0.8], "900 K": [0.69, 0.69, 0.71, 0.82]}, "seebeck_mass_in_electron_masses": {"300 K": [0.92, 0.93, 1.1, 1.1], "600 K": [1.1, 1.1, 1.1, 1.2], "900 K": [1.1, 1.1, 1.2, 1.3]}, "highest_power_factor_over_relaxation_time_1e10_W_per_m_K2_s": {"300 K": 8.0, "600 K": 21, "900 K": 38}, "doping_at_that_power_factor_per_cm3": {"300 K": 2e+20, "600 K": 3e+20, "900 K": 6e+20}, "seebeck_coefficient_at_that_power_factor_microvolt_per_K": {"300 K": -98, "600 K": -140, "900 K": -134}, "with_a_coefficient_of_at_least_100_microvolt_per_K": {"highest_power_factor_over_relaxation_time_1e10_W_per_m_K2_s": {"300 K": 8.0}, "doping_at_that_power_factor_per_cm3": {"300 K": 2e+20}, "seebeck_coefficient_at_that_power_factor_microvolt_per_K": {"300 K": -102}}, "gap_of_these_bands_eV": 0.61}, "structure": {"cell": {"a": 5.289, "b": 5.176, "c": 7.66, "beta": 99.41}, "sites": [["Cd", "2a", 0, 0, 0], ["P", "4e", 0.2623, 0.2104, 0.7519], ["P", "4e", 0.3995, 0.602, 0.1003]], "relaxed_in": "r²SCAN", "starting_structure": "a measured one from the Crystallography Open Database"}, "ground_state": {"method": "r²SCAN", "program": "dft", "energy_above_hull_meV_per_atom": 0, "magnetic_order": "none"}, "notes_on_the_results": {"notes": ["The undoped crystal's own electrons and holes change the coefficient by 10 μV/K or more up to 10¹⁸ per cm³ at 600 K and up to 10¹⁹ at 900 K, and the second set's often at heavier doping and lower temperature too. Those values hang on the gap, and on giving electrons and holes the same relaxation time. r²SCAN usually makes a gap too narrow. HSE06 gives these bands a gap of 1.03 eV.", "The bands have a gap of 0.61 eV, against a gap of 0.62 eV without spin–orbit coupling.", "Within 0.3 eV of their bottom, the conduction bands have minima at a point near k = (0.11, 0, −0.21) (2 valleys) and at Γ (one valley, 0.27 eV higher). Here k is in the reciprocal axes of the conventional cell. Valleys with a barrier of under 15 meV between them count as one.", "The highest power factor is sought among the dopings of 10¹⁷ to 10²¹ per cm³ that give the coefficient the carriers' own sign, and leave the Fermi level within 0.5 eV of the gap. At 300 K its coefficient is under 100 μV/K in size, so the carriers' own conduction of heat would leave a poor thermoelectric.", "The remaining notes are on the crystal's structure and ground state.", "At its size, the gap in r²SCAN is typically 20 to 40% too narrow, by our tests, and can be under half the real one."]}, "run_times": {"this_property": ["r²SCAN+SOC single point with band energies, 3 runs (10 atoms, 90 k-points): from 15 s (bands at 63 k-points) to 29 s (bands at 197 k-points) on 16 vCPUs (AMD EPYC), summing to 73 s.", "BoltzTraP2, band interpolation and Boltzmann transport (10 atoms, 7 bands, 451 irreducible k-points): 7 s on 4 vCPUs (AMD EPYC).", "BoltzTraP2, band interpolation and search for valleys (10 atoms, 7 bands, 451 irreducible k-points): 4 s on 4 vCPUs (AMD EPYC).", "Together these used 20 vCPU-minutes."]}}